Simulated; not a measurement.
{"formula": "NaScNp2O8", "space_group": "Cmmm", "property": "magnetic ordering temperature, exchange couplings and magnons", "method": {"name": "r²SCAN+U (U = 1 eV on Np) fit to collinear orders' energies, with a classical Monte Carlo", "program": "The DFT code and UppASD 6.0.2", "known_error": "Our tests had too few crystals with such spins to give its error."}, "notes": ["The couplings are from the energies of collinear orders, with the relaxed crystal held. 16 runs were made, in cells of up to 24 atoms. The k-meshes have 32 to 72 points.", "The Curie–Weiss temperature is much rougher than an ordering temperature, and can have the wrong sign where couplings compete.", "With the same couplings, quantum spins S would have mean-field and Curie–Weiss temperatures (S + 1)/S times as large as these classical ones.", "With a U the couplings and magnons may still be too strong. Classical spins order too low, which can hide that in the temperature.", "The remaining notes are on the crystal's structure and ground state.", "The ground state's moments on neptunium are the spins alone, without the orbital moments that spin–orbit coupling brings. The real moments on neptunium, and their order, may be quite different, or they may vanish.", "With spin–orbit coupling a gap in r²SCAN+U is usually too narrow, so it needn't be nearer the real one than the gap without.", "r²SCAN+U can choose the wrong magnetic order, or give one to a crystal that really has none."], "caution": "Some of these results are doubtful; see the notes after them.", "values": {"neel_temperature_K": null}, "structure": {"cell": {"a": 6.659, "b": 6.939, "c": 6.921}, "sites": [["Na", "2a", 0, 0, 0], ["Sc", "2d", 0, 0, 0.5], ["Np", "4l", 0, 0.5, 0.2495], ["O", "4i", 0, 0.3229, 0], ["O", "4j", 0, 0.3048, 0.5], ["O", "8o", 0.2117, 0, 0.2677]], "relaxed_in": "r²SCAN+U (U = 1 eV on Np)", "starting_structure": "a calculated one from the Alexandria database"}, "ground_state": {"method": "r²SCAN+U", "program": "dft", "energy_above_hull_meV_per_atom": 45, "magnetic_order": "antiferromagnetic"}, "notes_on_the_results": {"notes": ["Because of the f moments of Np, none of the figures below is given as a value.", "They are fitted to E = −Σ J e·e over pairs of unit vectors, so a positive J favours parallel spins. There are 7 couplings, out to 6.9 Å, which take in those of longer bonds. Of the couplings, 4 are too small to tell from none, and taken as none. The fit misses the energies by 0.10 meV per spin, where those energies span 5.8 meV per spin. So large a misfit could hide weak couplings that matter, so the results are rough. The spins are Np 1.0 μB, by the orders' net moments. Spin–orbit coupling is left out, and the functional describes the f moments of Np badly, so what follows may be far from the truth.", "The chief couplings in meV, each with the first atom's number of such neighbours and how their spins lie: Np–Np −3.21 (1 at 3.46 Å, opposed), −1.94 (1 at 3.46 Å, opposed), −0.32 (2 at 6.66 Å, opposed).", "All of one atom's couplings add up to: Np +5.80 meV. In such a sum each counts as positive where it favours this order. In the model, parallel spins lie 5.8 meV per spin above this order, with the structure held.", "In the model this order is stable against every small turn, so no spiral, canting or other order lies lower.", "In a classical Monte Carlo (UppASD) it orders at 6.1 K, against 22 K in mean field. In one direction its order has next to no stiffness, since its layers or chains are hardly coupled or since couplings cancel, and a lone layer or chain of such spins never quite orders. So the Monte Carlo's figure is only an estimate: the temperature at which the order spreads across the finite sample that was simulated, or across one of its layers. Whether and where the real crystal orders would depend on its anisotropy and on quantum fluctuations, which are left out. The Curie–Weiss temperature is −22 K for these classical spins.", "Magnons, by UppASD's linear spin-wave theory without anisotropy: their band is 12 meV wide, and long waves travel at 5.6 km/s in the fastest direction. The long waves' speed in the slowest direction couldn't be settled."]}, "run_times": {"this_property": ["r²SCAN+U single point, 3 runs (24 atoms, 36 k-points, spin-polarised): 16 to 37 s each on 16 vCPUs (Intel Xeon), summing to 82 s.", "r²SCAN+U single point, 13 runs (spin-polarised): from 47 s (24 atoms, 36 k-points) to 2.4 min (24 atoms, 32 k-points) on 4 vCPUs (Intel Xeon), summing to 20 min.", "UppASD, classical Heisenberg Monte Carlo temperature scan with the model's ground state and spin waves (4 spins and 8 couplings per cell, supercells of some thousands of spins): 21 s on 16 vCPUs (AMD EPYC).", "Together these used 1.8 vCPU-hours."]}}